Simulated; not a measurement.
{"title": "The resistivity that dilute Hf adds to MoSi2", "method": "Plane-wave PAW DFT in our DFT code, at 570 eV with a Fermi–Dirac smearing of 0.1 eV. In a small cell of 81 sites, r²SCAN relaxed each defect from one or more shaken starts with no symmetry, and the lowest end was searched for lower electronic and magnetic states in each functional but LAK, which is run without spin, and only where r²SCAN finds no moment. A moment that gains under 0.01 eV is dropped. That form, and up to two within 0.2 eV of it, were then relaxed with their symmetry held in a large cell of 225 sites at the crystal's own lattice, which chose between them. The resistivity is that of a lone defect in the infinite metal, to all orders in the large cell's self-consistent potential (on 4×4×4 k-points), and is averaged over its equivalent sites and orientations. One at.% is one defect for each 100 of the crystal's atoms. PBEsol, RPBE and LAK take the same structure, scaled to their own volume of the crystal. It's the cold, dilute limit, with no phonons, clusters or Kondo effect, and with no spin–orbit coupling unless that is named.", "our tests": "In our r²SCAN tests on about ten symmetric defects in six good metals, a denser mesh or a smearing of 0.04 eV changed the resistivity by at most 2%, and a cell of half the size by at most 4% (or 5% for one very weak scatterer). On 28 impurities' places, about twice as many fresh starts of the same kinds found nothing lower by more than about 0.01 eV, but other kinds of start often did. The functionals' spread is no bound on the error. Where H, B, C, N, O, F, P, S, Cl or Ar stands for a host atom, it was also searched from farther off that site. That found a lower form or pair at about one site in five, as their records say. Other guests had that search only in a few roomy hosts. About 600 of the searched sites also had a wider search in VASP, which led to a still lower form or pair at about 4% of them, so some of the rest probably have one too.", "lab check": "This method passed its lab check on elemental metals. The main method differed from the measured residual resistivities of 67 solutes and vacancies, in 12 elemental metals, by 30% on average, where our limit for passing is 35%. The 6 vacancies were off by a factor of 1.6 on average (5 too high), and the 12 solutes in cobalt by a factor of 1.6 on average (11 too low). The worst was a magnetic solute, too low by a factor of 4.9 in r²SCAN, but within a quarter in three other functionals. The main method differed from 6 less certain values, among them Ru's only two, by a factor of 2.3 on average. We found no measurement for Rh, Ir or a compound.", "host": {"formula": "MoSi2", "structure": "C11b", "space group": "I4/mmm (139)", "a, b and c in r²SCAN, Å": [3.202, 3.202, 7.819]}, "defects": [{"defect": "Hf on the Mo site", "the added resistivity in the dilute limit, in µΩ·cm per at.%, as a mean over directions": {"r²SCAN": 100.0, "PBEsol": 86.7, "RPBE": 93.4, "LAK": 118.0}, "the methods' range, as % of their mean": 31, "that resistivity along each axis, in r²SCAN": {"a": 129.0, "c": 43.7}, "that resistivity from the small cell, in r²SCAN": {"relaxed": 137.0, "with the host's atoms left on their sites": 122.0, "relaxed, with spin–orbit coupling": 143.0}, "the relaxed defect, in r²SCAN": {"nearest atoms' distances from it, Å (and those of their sites in the perfect crystal)": ["2 Si at 2.63 (2.62)", "8 Si at 2.64 (2.60)", "4 Mo at 3.23 (3.20)"], "largest move of a host atom, Å": 0.04, "swelling of the crystal at a fixed number of sites, Å³, from the stress": 7.1, "Bader charge, e": 1.19, "host atoms' median Bader charges, e": {"Mo": 0.15, "Si": -0.08}}, "search": {"starts": 1}, "doubts": ["Some of these results are doubtful; see the notes after them."], "notes_on_the_results": {"doubts": ["Defects add very much in this crystal, as they do in semimetals. The value is only the slope at vanishing concentration, with the pure, cold crystal's Fermi level. A whole at.% would shift and blur the bands, and may add far less, as it may at room temperature.", "The small cell's value is 37% higher, so the large one's may not have converged.", "In r²SCAN, PBEsol, RPBE and LAK the program warns that the defect's disturbance fills the supercell."]}}, {"defect": "Hf on the Si site", "the added resistivity in the dilute limit, in µΩ·cm per at.%, as a mean over directions": {"r²SCAN": 17.3, "PBEsol": 18.3, "RPBE": 17.1, "LAK": 15.8}, "the methods' range, as % of their mean": 15, "that resistivity along each axis, in r²SCAN": {"a": 11.9, "c": 28.0}, "that resistivity from the small cell, in r²SCAN": {"relaxed": 17.3, "with the host's atoms left on their sites": 18.1, "relaxed, with spin–orbit coupling": 17.5}, "the relaxed defect, in r²SCAN": {"nearest atoms' distances from it, Å (and those of their sites in the perfect crystal)": ["1 Mo at 2.67 (2.57)", "1 Si at 2.68 (2.63)", "4 Si at 2.70 (2.60)", "4 Mo at 2.72 (2.63)", "4 Si at 3.17 (3.20)"], "largest move of a host atom, Å": 0.11, "distance from the site's middle, Å": 0.06, "swelling of the crystal at a fixed number of sites, Å³, from the stress": 11.5, "Bader charge, e": 1.43, "host atoms' median Bader charges, e": {"Mo": 0.15, "Si": -0.08}}, "search": {"starts": 1}, "doubts": ["Some of these results are doubtful; see the notes after them."], "notes_on_the_results": {"doubts": ["Defects add very much in this crystal, as they do in semimetals. The value is only the slope at vanishing concentration, with the pure, cold crystal's Fermi level. A whole at.% would shift and blur the bands, and may add far less, as it may at room temperature."]}}], "where it sits": {"about": "Each place's energy over the lowest one's, in eV, with any host atom that it replaces returned to the crystal. Vibrations are left out, and this doesn't say how much dissolves. The energies depend on the host's chemical potentials, and are given at the two outer bounds, where one of its own point defects costs nothing. A compound that forms a second phase first can stop an eV or more short of either. A functional is left out if those defects lack it, or if in it they would form by themselves. A place that is lowest at both bounds is lowest at any composition, and otherwise these don't settle it.", "at the bound that is rich in Mo": {"on the Mo site": {"r²SCAN": 3.16, "PBEsol": 2.93, "RPBE": 2.82}, "on the Si site": {"r²SCAN": 0.0, "PBEsol": 0.0, "RPBE": 0.0}}, "at the bound that is rich in Si": {"on the Mo site": {"r²SCAN": 0.0, "PBEsol": 0.0, "RPBE": 0.0}, "on the Si site": {"r²SCAN": 5.69, "PBEsol": 5.7, "RPBE": 5.21}}, "halfway between those": {"on the Mo site": {"r²SCAN": 0.0, "PBEsol": 0.0, "RPBE": 0.0}, "on the Si site": {"r²SCAN": 1.26, "PBEsol": 1.39, "RPBE": 1.19}}}, "series": ["The resistivity of Hf in place of an atom in conductors for wiring (those whose own defects typically add over 60 µΩ·cm per at.%)", "The resistivity of foreign atoms on the Mo site of MoSi2", "The resistivity of foreign atoms on the Si site of MoSi2"], "structures, in r²SCAN": {"crystal": {"primitive vectors, Å": [[0.0, -3.2017, 0.0], [-3.2017, 0.0, 0.0], [1.6009, -1.6009, -3.9094]], "atoms, Å": ["Mo 0 0 0", "Si -1.6009 -1.6009 -1.288", "Si 0 -3.2017 -2.6215"], "supercell, in primitive vectors": [[0, 5, 0], [-5, 0, 0], [-4, 4, 3]]}, "Hf on the Mo site": {"place in the crystal, Å": [0.0, 0.0, 0.0], "nearest atoms, from there": ["Hf 0 0 0", "Si 0 0 2.628", "Si 0 0 -2.628", "Si 1.624 1.624 1.305", "Si -1.624 1.624 1.305", "Si 1.624 -1.624 1.305", "Si -1.624 -1.624 1.305", "Si -1.624 1.624 -1.305", "Si 1.624 1.624 -1.305", "Si -1.624 -1.624 -1.305", "Si 1.624 -1.624 -1.305", "Mo 0 -3.227 0", "Mo 0 3.227 0", "Mo -3.227 0 0", "Mo 3.227 0 0", "Si 0 3.205 2.625", "Si -3.205 0 2.625", "Si 3.205 0 2.625", "Si 0 -3.205 2.625", "Si 0 3.205 -2.625", "Si -3.205 0 -2.625", "Si 3.205 0 -2.625", "Si 0 -3.205 -2.625"]}, "Hf on the Si site": {"place in the crystal, Å": [-1.601, -1.601, -1.288], "nearest atoms, from there": ["Hf 0 0 -0.056", "Si 0 0 2.627", "Mo 1.644 -1.644 1.35", "Mo -1.644 -1.644 1.35", "Mo 1.644 1.644 1.35", "Mo -1.644 1.644 1.35", "Si 1.656 1.656 -1.392", "Si -1.656 1.656 -1.392", "Si 1.656 -1.656 -1.392", "Si -1.656 -1.656 -1.392", "Mo 0 0 -2.729", "Si 0 -3.173 0.005", "Si 0 3.173 0.005", "Si -3.173 0 0.005", "Si 3.173 0 0.005", "Si 0 3.217 2.601", "Si 3.217 0 2.601", "Si -3.217 0 2.601", "Si 0 -3.217 2.601", "Mo 0 3.219 -2.638", "Mo -3.219 0 -2.638", "Mo 3.219 0 -2.638", "Mo 0 -3.219 -2.638", "Si 1.607 1.607 3.933", "Si -1.607 1.607 3.933", "Si 1.607 -1.607 3.933", "Si -1.607 -1.607 3.933"]}}, "run_times": ["r²SCAN relaxation of the perfect crystal in our DFT code (3 atoms): 12 s on 8 vCPUs (AMD EPYC).", "r²SCAN relaxations from several starts, without symmetry, in our DFT code, 2 runs (81 atoms): 299 to 642 s each on 16 vCPUs (AMD EPYC, Intel Xeon 6975P-C).", "r²SCAN search for lower electronic states in our DFT code, 2 runs (81 atoms): 593 to 1,154 s each on 16 vCPUs (Intel Xeon).", "PBEsol stresses of the perfect crystal, for its volume, in our DFT code (3 atoms): 15 s on 8 vCPUs (AMD EPYC).", "PBEsol search for lower electronic states in our DFT code, 2 runs (81 atoms): 162 to 343 s each on 16 vCPUs (AMD EPYC, Intel Xeon Platinum 8124M).", "RPBE stresses of the perfect crystal, for its volume, in our DFT code (3 atoms): 17 s on 8 vCPUs (AMD EPYC).", "RPBE search for lower electronic states in our DFT code, 2 runs (81 atoms): 177 to 220 s each on 16 vCPUs (Intel Xeon 6975P-C).", "r²SCAN relaxation in our DFT code, 2 runs (225 atoms): 87 to 732 s each on 16 vCPUs (AMD EPYC, Intel Xeon Platinum 8259CL).", "r²SCAN residual resistivity in our DFT code, 6 runs (81 to 225 atoms): 84 to 662 s each on 16 vCPUs (AMD EPYC, Intel Xeon, Intel Xeon 6975P-C).", "PBEsol residual resistivity in our DFT code, 2 runs (225 atoms): 205 to 719 s each on 16 vCPUs (AMD EPYC, Intel Xeon).", "RPBE residual resistivity in our DFT code, 2 runs (225 atoms): 455 to 616 s each on 16 vCPUs (Intel Xeon 6975P-C).", "LAK stresses of the perfect crystal, for its volume, in our DFT code (3 atoms): 19 s on 8 vCPUs (AMD EPYC).", "LAK residual resistivity in our DFT code, 2 runs (225 atoms): 551 to 659 s each on 16 vCPUs (Intel Xeon, Intel Xeon 6975P-C).", "r²SCAN+SOC residual resistivity in our DFT code, 2 runs (81 atoms): 1,005 to 1,534 s each on 16 vCPUs (Intel Xeon).", "r²SCAN single point on the perfect supercell in our DFT code, 2 runs (81 to 225 atoms): 13 to 53 s each on 16 vCPUs (AMD EPYC).", "PBEsol single point on the perfect supercell in our DFT code (225 atoms): 41 s on 16 vCPUs (AMD EPYC).", "RPBE single point on the perfect supercell in our DFT code (225 atoms): 43 s on 16 vCPUs (AMD EPYC).", "r²SCAN stresses of the perfect crystal, for its volume, in our DFT code (3 atoms): 15 s on 8 vCPUs (AMD EPYC)."]}